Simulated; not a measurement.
{"formula": "HfC", "space_group": "Fm-3m", "property": "relaxed structure and ground state", "method": {"name": "optB86b-vdW", "program": "VASP 6.6.1", "in_general": "The crystal is relaxed with density functional theory in VASP, a plane-wave PAW code, using optB86b-vdW, a nonlocal van der Waals functional, with spin. DFT starts from a learned potential's guess (PET-MAD or PET-OMat) where that lies near the starting structure, and from the starting structure too where the guess goes far. A few collinear magnetic orders are tried wherever a moment survives, and the relaxation keeps the starting symmetry unless such an order lowers it. All this is at 0 K, for perfectly ordered crystals, without zero-point energy, spin–orbit coupling or a Hubbard U. VASP gives the energies, forces and stresses, and our own optimiser moves the atoms and the cell, with the stress corrected for the finite cutoff."}, "structure": {"cell": {"a": 4.634}, "sites": [["Hf", "4a", 0, 0, 0], ["C", "4b", 0.5, 0.5, 0.5]], "relaxed_in": "optB86b-vdW", "starting_structure": "a calculated one from the Materials Project", "before_relaxation": {"space_group": "Fm-3m", "cell": {"a": 4.634}, "sites": [["Hf", "4a", 0, 0, 0], ["C", "4b", 0.5, 0.5, 0.5]]}}, "values": {"volume_Å3_per_atom": 12.44, "density_g_per_cm3": 12.72, "formation_energy_eV_per_atom": -1.034, "band_gap_eV": 0.0, "magnetic_order": "none"}, "notes_on_the_results": {"notes": ["Relaxed HfC: space group Fm-3m, 2 atoms in the primitive cell, 12.44 Å³ per atom, 12.72 g/cm³", "Neighbours: Hf has 6 C at 2.32 Å and 12 Hf at 3.28 Å [HfC₆ octahedron]. C has 6 Hf at 2.32 Å.", "Formation energy: −1.034 eV per atom, from hcp Hf (space group P6_3/mmc) and graphite (space group P6_3/mmc).", "Magnetism: no moments. No lower state came from starting with parallel spins.", "Band gap (optB86b-vdW): none, so it is a metal. Its electrons could fill whole bands, but these overlap the next by at least 1.45 eV. The density of states at the Fermi level, averaged over about 0.1 eV, is 0.14 per eV per atom."]}, "run_times": {"this_calculation": ["VASP, optB86b-vdW single point, 3 runs (2 atoms, light settings): from 12 s (6×6×6 k-mesh, spin-polarised) to 20 s (12×12×12 k-mesh, spin-polarised) on 16 vCPUs, summing to 44 s.", "The learned potential PET-OMat, finite-difference Hessian to precondition DFT's relaxation, 2 runs (2 atoms): 9 to 10 s each on 4 vCPUs (AMD EPYC).", "VASP, optB86b-vdW relaxation, 2 runs (2 atoms): 22 s (12×12×12 k-mesh, 2 steps) and 30 s (16×16×16 k-mesh, 3 steps) on 16 vCPUs.", "VASP, optB86b-vdW single point with band energies (2 atoms, 12×12×12 k-mesh, bands at 145 k-points): 23 s on 16 vCPUs (AMD EPYC).", "Together these used 33 vCPU-minutes."]}}